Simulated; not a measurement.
{"film": "amorphous In–Ga oxide (In:Ga = 1:2)", "defect": "one added H", "method": "Plane-wave PAW DFT in VASP 6.6.1, with the potentials In_d, Ga_d_GW, Zn, O and H, at 450 eV, in a periodic amorphous cell of about 72 metal atoms, made self-consistent at the one k-point (¼, ¼, ¼). Each run begins with a rough one in PBEsol, which in a charged cell gives a BRMIX warning, as it starts from neutral atoms. Every run is a single point at a structure that r²SCAN relaxed in our DFT code, in a cell that a learned potential had quenched. A defect's structure is a minimum from a search about one site. It needn't be the lowest there, nor its charge the stable one. The cell has one defect for about 100 O, and a uniform background cancels any charge. Its O are matched to the perfect film's by the least movement, which also names any vacant site, and a distance from the defect is from the nearest of that site and its H. r²SCAN and LAK are meta-GGAs, and HSE06 is a screened hybrid. A shift is a core electron's binding energy, as XPS sees it, less its element's mean in the perfect cell. An initial-state shift has no hole, and is that of the depth of r²SCAN's 1s level, for the metals too. A shift with the hole comes from the cost in total energy of taking an electron from one atom's O 1s, In 3d, Ga 2p or Zn 2p shell and out of the cell, while the valence electrons relax, without spin, and the atoms and the other core electrons are held. That cost less the 1s level's depth is set against its mean over eight O, or two atoms of that metal, drawn at random from the perfect cell, and the difference is added to the initial-state shift. A defect's cell is aligned with the perfect one on the levels of the half of the atoms that lie furthest from the defect. The atoms described are any hydroxyl's O, the nearest metal to any H on metal and, where electrons are trapped, the nearby metal or pair of metals whose spheres gain most s electrons in r²SCAN. Beside an H, those must also match the metals that hold the electrons in our DFT code. If that leaves no O or no metal, the most changed one is added, which is that within 4 Å whose 1s level the defect moves most, up or down. In, Ga and Zn count as bonded to O within 2.65, 2.35 and 2.5 Å, and to H within 2.45, 2.2 and 2.25, and H to O within 1.3.", "film's_making": "The film is modelled by 8 cubic, periodic and stoichiometric cells of 180 atoms, with no surface and no hydrogen of their own. A learned potential cooled each from a melt, at 10 K/ps from 1,900 to 700 K, at no pressure. r²SCAN relaxed the cells to zero pressure, though a cube keeps a shear stress of about 1 GPa, and aged them: it put a vacancy (neutral, and +2) or a proton at each O, or a hydride beside each metal atom, relaxed, undid that and relaxed again, and kept any form that was over 0.04 eV lower with no O–O or metal–metal bond. A wider search can still find lower ones. A sputtered or ALD film isn't made so, and its structure may differ.", "known_errors": "An initial-state shift can have the wrong sign beside a defect: in our first 450 or so defects, r²SCAN's hole added 0.4 to 1.0 eV at a hydroxyl, and took 0.3 to 1.0 eV from a metal with trapped electrons, 0.2 ± 0.1 from a hydride's metal and 0.1 ± 0.2 from an O beside a vacancy. Beside a charged defect that was alone, with no free carriers, the shifts would be roughly 0.2 eV higher for each positive charge and lower for each negative one, which can be 100% of them, and that isn't added. The few drawn atoms leave the zero of the shifts with a hole unsure by about 0.04 eV, or 8% of a shift of 0.5 eV. In five defects' cells, a cutoff of 600 eV or four k-points moved r²SCAN's shifts by at most 0.01 eV, or 2% of their mean size. Between gases, such shifts were within about 5% of those of PySCF with all electrons, though each metal had only two or three gases. No larger cell was tried, and no second code has repeated a film.", "lab_check": "Against hydroxyls' measured O 1s shifts in eight crystalline hydroxides and oxyhydroxides, r²SCAN's were 14% (0.16 eV) off on average, mostly too small, which passes our bar of 25%. LAK's and HSE06's were 12% off. In amorphous InGaZnO₄, ZnGa₂O₄ and ZnAl₂O₄, seven separations of O 1s from a metal's line, less the same in that metal's own oxide, were 92% (0.23 eV) off in r²SCAN, which misses that bar, though the sources themselves scatter by 0.1 to 0.3 eV. The shifts of metal–metal bonds in GaSe and InSe had the right sign and were 33% too small, but are too few for a test. No shift at a vacancy or a hydride was checked.", "series": "XPS shifts: added H atoms in amorphous In–Ga oxide (In:Ga = 1:2)", "cell": {"name": "cell 5, site 73", "atoms_with_no_defect": "In24 Ga48 O108", "side_Å": 13.04, "film's_density_g/cm³": 5.82}, "charge": "−1", "hydrogen_is": "H on metal", "atoms_within_4_Å_of_the_defect_or_described_below,_by_their_numbers_in_this_cell,_xyz_in_Å": "H 180: 0.00 0.00 0.00; Ga 55: 0.28 -1.23 1.28; In 1: -0.83 1.76 -0.18; In 4: 1.42 -0.39 -1.50; O 158: 1.04 -2.15 -0.26; O 138: -2.32 -0.27 -0.58; O 178: 1.75 -0.23 1.87; O 73: 0.51 1.72 -1.86; O 140: 0.42 2.07 1.57; O 76: -1.44 -1.40 1.90; O 97: 2.62 1.00 -0.46; Ga 48: 2.21 1.61 1.24; O 110: -2.66 2.02 0.78; Ga 71: -3.52 0.38 0.65; Ga 61: -2.84 -1.92 -1.15; O 120: 0.71 -1.59 -3.17; O 179: 1.02 -2.57 2.53; O 114: -1.50 0.29 -3.47; Ga 40: -0.10 1.61 -3.59", "about_this_form": ["This form came from a search for H on metal, which usually isn't the lowest at this charge: in r²SCAN a hydroxyl beside a metal–metal bond is often lower."], "atoms": [{"line": "O 1s of atom 138", "is": "the most changed O within 4 Å", "neighbours_(and_how_many_O_each_metal_has)": "Ga at 1.82 Å (4 O), Ga at 1.83 Å (4 O), In at 2.55 Å (5 O)", "from_the_defect_Å": 2.4, "in_the_perfect_film": "Ga at 1.86 Å (4 O), Ga at 1.87 Å (4 O), In at 2.29 Å (5 O)", "moved_from_there_Å": 0.24, "initial-state_shift_in_r²SCAN_eV": -0.57, "of_which_the_change_from_the_perfect_film_eV": -0.5, "shift_with_the_hole_eV": {"r²SCAN": -0.47, "LAK": -0.47, "HSE06": -0.48}}, {"line": "Ga 2p of atom 55", "is": "the nearest metal to an H on metal", "neighbours": "O at 1.84, 1.88, 1.95 and 1.97 Å; H at 1.80 Å; nearest metal Ga at 2.76 Å", "from_the_defect_Å": 1.8, "in_the_perfect_film": "O at 1.81, 1.85, 1.86 and 1.91 Å; nearest metal Ga at 2.74 Å", "moved_from_there_Å": 0.21, "initial-state_shift_in_r²SCAN_eV": 0.2, "of_which_the_change_from_the_perfect_film_eV": 0.02, "shift_with_the_hole_eV": {"r²SCAN": 0.03, "LAK": 0.04, "HSE06": 0.05}}], "other_atoms_within_4_Å": {"columns": "the atom (and its neighbours), its distance from the defect in Å, its initial-state shift in r²SCAN, and the change in that from the perfect film, in eV", "rows": ["In 1 (5 O and 1 H, was 5 O) 1.96 0.29 0.29", "In 4 (5 O and 1 H, was 5 O) 2.10 0.35 0.36", "O 158 (In3Ga, was In2Ga) 2.40 0.38 0.11", "O 178 (Ga3) 2.57 -0.22 -0.12", "O 73 (In3Ga, was In2Ga) 2.58 0.45 0.21", "O 140 (In2Ga) 2.63 -0.40 -0.26", "O 76 (Ga3) 2.76 -0.07 -0.08", "O 97 (In2Ga2, was InGa2) 2.84 -0.51 0.16", "Ga 48 (5 O) 3.00 -0.48 -0.11", "O 110 (InGa2) 3.43 -0.06 -0.01", "Ga 71 (4 O) 3.60 0.10 -0.18", "Ga 61 (4 O) 3.61 -0.23 -0.14", "O 120 (InGa2) 3.62 0.50 0.06", "O 179 (Ga3) 3.75 0.12 -0.10", "O 114 (Ga3) 3.79 0.31 0.07", "Ga 40 (4 O) 3.93 0.19 -0.01"]}, "initial-state_shifts_in_r²SCAN_of_the_cell's_108_O": {"mean_change_from_the_perfect_film_of_the_11_within_4_Å_eV": -0.04, "greatest_eV": {"here": 0.84, "at_the_same_sites_in_the_perfect_film": 0.82}, "number_over_+0.8_eV": {"here": 1, "at_the_same_sites_in_the_perfect_film": 2}}, "rough_addition_to_the_shifts_beside_the_defect_if_it_were_alone,_with_no_background_or_free_carriers,_as_a_point_charge_in_the_film's_calculated_static_permittivity_eV": -0.2, "mean_seconds_for_one_hole_on_16_vCPUs,_with_the_last_two_starting_from_r²SCAN's_orbitals": {"the start in PBEsol": 226, "r²SCAN": 394, "LAK": 514, "HSE06": 2538}, "run_times": ["r²SCAN ground state, with core levels and field gradients, in VASP, 2 runs (180 to 181 atoms): 662 to 1,047 s each on 16 vCPUs (AMD EPYC, Intel Xeon).", "single points with a core hole in r²SCAN, then LAK, then HSE06, in VASP, 2 runs (181 atoms): 3,144 to 4,201 s each on 16 vCPUs (AMD EPYC, Intel Xeon).", "LAK ground state, with core levels and field gradients, in VASP (181 atoms): 830 s on 16 vCPUs (AMD EPYC).", "HSE06 ground state, with core levels and field gradients, in VASP (181 atoms): 4,010 s on 16 vCPUs (Intel Xeon)."]}